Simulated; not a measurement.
{"property": "adsorption energy", "adsorbate": "O2", "adsorbate_name": "oxygen", "adsorbate_formula": "O2", "surface": "bare monoclinic HfO₂(001)", "series": ["Adsorption of light diatomic gases on bare monoclinic HfO₂(001), changing the molecule", "Adsorption of oxidants on bare monoclinic HfO₂(001), changing the oxidant", "Adsorption of O2 on bare HfO₂, changing its form and face", "Adsorption of O2 on monoclinic HfO₂(001), changing how the surface is ended"], "definition": "The energy of the slab with one adsorbate, less those of the relaxed clean slab and the free adsorbate, so that a negative one means binding. It has no zero-point, thermal or spin–orbit term.", "method": "Plane-wave PAW DFT, with a dipole correction and Gaussian smearing of 0.01 eV, extrapolated to none. r²SCAN+rVV10 relaxed the slabs at a cutoff of 570 eV with the Γ point. rev-vdW-DF2, RPBE-D3, HSE06-D3 and ωB97M-V are self-consistent single points on those structures, at 510 eV (570 for ωB97M-V). D3 is the dftd3 library's, with zero damping for RPBE and Becke–Johnson damping for HSE06. The free adsorbate is in a box, at Γ. The DFT code's cutoffs are the middle of a smooth edge, and its single points have its search for lower electronic states. The slab's runs have no spin, and that with the adsorbate was tested for a magnetic state.", "slab": "The slab was cut from the bulk crystal, with 4 trilayers, of which the lowest is held. Its back is bare and relaxed. Its cell has 64 O and 32 Hf, and one adsorbate on one side, which is 0.95 per nm².", "search": "The learned potential PET-MAD with D3 proposed poses from 80 starts and 24 further moves. DFT took a few steps in 21 trials, starting with 0 or 2 unpaired electrons, and went on to relax 6. The search was for the whole molecule, and didn't look for its reactions, whose products may lie much lower. Starts were put in contact, so a barrier may lie between the gas and a structure here.", "known_errors": "Against 25 measured energies of small molecules on bare MgO, TiO₂ and ZnO, r²SCAN+rVV10 passed our check. It missed them by 0.12 eV on average (20% of their mean), always binding too strongly, and changes between like cases by 0.08 eV (23%). The other methods' errors in the energies were 9% in rev-vdW-DF2, 17% in RPBE-D3, 24% in HSE06-D3 and 19% in ωB97M-V. None of those adsorbates was a radical or a reactive fragment, so this case counts as unchecked. In 76 adsorptions of molecules on silicon and, less often, its oxide and nitride, mostly weak ones, the mean differences from our values corrected to CCSD(T) were 8% (0.05 eV) for r²SCAN+rVV10, 10% for rev-vdW-DF2, 12% for ωB97M-V, 15% for RPBE-D3 and 17% for HSE06-D3. In 70 random cases, two searches that were at least as thorough as this one differed by over 0.05 eV in five (by up to 1.2 eV, or about 50%), and in a sixth only one of them found a minimum with the molecule whole. So a lower structure is missed in a few per cent or more. In 25 cases, 1.3 to 2 times the area moved the energy by 0.02 eV on average (1%), and 0.19 at most. In 27 cases on nine crystalline faces, a slab half as thick again moved it by 0.01 eV on average (1%) and 0.08 at most, but on rutile TiO₂(110) the thickness moved it by up to 0.3 eV (12%).", "notes": ["The energies here count from a higher, metastable form."], "adsorption_energy_eV": {"r²SCAN+rVV10": -0.32, "rev-vdW-DF2": -0.3, "RPBE-D3": 0.24, "HSE06-D3": -0.19, "ωB97M-V": -0.41}, "agreement": "The functionals disagree on the sign, which is negative only in r²SCAN+rVV10, rev-vdW-DF2, HSE06-D3 and ωB97M-V. They span 0.65 eV, or 203% of r²SCAN+rVV10's value.", "in_r²SCAN+rVV10": {"geometry": {"about": "A bond here is a distance within 0.4 Å of the sum of two covalent radii, or 0.3 Å with H.", "binding": "1 of its O is bonded to 2 Hf of the surface; 1 of its O is bonded to 1 O of the surface.", "bonds_to_the_surface": {"adsorbate O to surface Hf (which had bonds to 6 O)": {"ang": [2.15], "bond_index_ICOBI": [0.49]}, "adsorbate O to surface Hf (which had bonds to 5 O)": {"ang": [2.21], "bond_index_ICOBI": [0.41]}, "adsorbate O to surface O (which had bonds to 2 Hf)": {"ang": [1.46], "bond_index_ICOBI": [0.96]}}, "height_of_its_lowest_O_over_the_outermost_O_ang": 0.36, "its_most_changed_bonds_free_and_adsorbed_ang": {"O–O": [[1.205, 1.43]]}, "largest_move_in_the_slab_but_for_H_ang": {"O": 0.29}, "shortest_distance_to_its_periodic_images_ang": 8.97}, "parts_of_the_energy_eV": {"straining_the_slab": 1.85, "straining_the_adsorbate": 1.22, "joining_the_two_in_those_shapes": -3.39}, "rVV10's_term_within_the_whole_eV": -0.2, "bader_charges_e": {"net_on_the_adsorbate's_atoms": -0.75, "at_its_closest_bonds_before_and_after": {"surface Hf (which had bonds to 6 O)": [2.67, 2.72], "surface Hf (which had bonds to 5 O)": [2.65, 2.71], "adsorbate O": [0.0, -0.7], "surface O (which had bonds to 2 Hf)": [-1.32, -0.71]}}, "dipole_of_the_free_adsorbate_debye": 0.0, "shift_of_the_vacuum_level_on_adsorption_eV": 0.19, "moments_muB": {"free_adsorbate": 2.0, "clean_slab": 0.0, "slab_with_the_adsorbate": 0.0, "of_which_on_the_adsorbate_by_hirshfeld": 0.0}, "vibrations": {"about": "Harmonic and unscaled. The slab is fixed but for atoms bonded to the adsorbate (unless 6.5 or more times as heavy as their partner), so some modes are partly the slab's. The zero-point change is with all of it fixed. The adsorbed list has only modes with over 12% of their kinetic energy on the adsorbate. Modes against the surface are rough, and those under 100 cm⁻¹ aren't listed.", "free_per_cm": [1627], "adsorbed_per_cm": [941, 797, 649, 396, 311, 305, 214, 176, 134], "change_of_zero_point_energy_on_adsorption_eV": 0.08}, "other_relaxed_structures": [{"binding": "1 of its O is bonded to 2 Hf of the surface; 1 of its O is bonded to 1 O of the surface. Within the slab 1 Hf–O bond opened and 1 Hf–O bond formed.", "closest_bonds": ["adsorbate O to surface Hf (which had bonds to 5 O), 2.19 Å", "adsorbate O to surface Hf (which had bonds to 6 O), 2.42 Å"], "energy_from_the_same_zero_eV": -0.32}, {"binding": "1 of its O is bonded to 1 Hf of the surface.", "closest_bonds": ["adsorbate O to surface Hf (which had bonds to 5 O), 2.57 Å"], "moment_muB": 2.0, "energy_from_the_same_zero_eV": -0.32}, {"binding": "Its O is near enough to the surface's Hf for a long or partial bond.", "closest_bonds": ["adsorbate O to surface Hf (which had bonds to 5 O), 2.86 Å"], "moment_muB": 2.0, "energy_from_the_same_zero_eV": -0.22}], "structure": {"about": "In Å, from the slab's nearest atom, with z along the outward normal.", "cell_ang": [[10.179, 0.0, 0.0], [0.0, 10.368, 0.0], [0.0, 0.0, 27.0]], "adsorbate": ["O 2.20 0.12 0.39", "O 0.96 0.64 0.88"], "nearest_atoms_of_the_slab": ["O 0.00 0.00 0.00", "Hf 1.68 -1.43 -1.00", "Hf 3.70 1.33 -0.69", "O 3.13 -0.24 -2.01", "O 2.64 2.85 0.13", "O 2.64 -2.78 0.14", "Hf -1.43 1.48 -0.76", "O 5.33 0.11 -0.17", "O -0.05 2.66 -1.45", "O 0.70 -0.45 -2.75", "O 2.66 2.30 -2.42", "Hf 1.40 3.97 -0.93", "O 0.00 -2.49 -1.44"]}}, "orbital_levels_from_the_vacuum_eV": {"about": "A thin slab's edges differ from a thick crystal's, and may be those of either face. An empty level within 1.2 eV of the vacuum is left out.", "r²SCAN+rVV10": {"clean_slab_over_the_whole_zone": {"highest_filled": -7.39, "lowest_empty": -3.16}, "free_adsorbate": {"highest_filled": -7.38, "lowest_empty": -3.94}, "with_the_adsorbate_on_the_mesh": {"highest_filled": -6.86, "lowest_empty": -3.34, "shares_of_those_on_the_adsorbate": [0.64, 0.02]}}, "HSE06": {"clean_slab_over_the_whole_zone": {"highest_filled": -8.09, "lowest_empty": -2.76}, "free_adsorbate": {"highest_filled": -8.58, "lowest_empty": -3.29}, "with_the_adsorbate_on_the_mesh": {"highest_filled": -7.82, "lowest_empty": -2.96, "shares_of_those_on_the_adsorbate": [0.62, 0.0]}}}, "runs_below": "They are those on the slab with its adsorbate, and any that ran out of memory. The references' had like inputs, and are left out with their warnings. The first steps were stopped after six on purpose, which the DFT code can call a failure.", "run_times": ["search for poses with the learned potential PET-MAD-S 1.6.0 and D3 (98 atoms): 393 s on 16 vCPUs (Intel Xeon).", "r²SCAN+rVV10 first steps from several poses in the DFT code, 5 runs (98 atoms): 273 to 453 s each on 8 vCPUs (AMD EPYC).", "r²SCAN+rVV10 relaxation, 5 runs (98 atoms): 72 to 278 s each on 8 vCPUs (AMD EPYC).", "r²SCAN+rVV10 forces at displaced structures, for vibrations, in the DFT code (98 atoms): 472 s on 8 vCPUs (AMD EPYC).", "r²SCAN+rVV10 single point, 4 runs (98 atoms): 139 to 770 s each on 8 vCPUs (AMD EPYC).", "rev-vdW-DF2 and RPBE single points (98 atoms): 33 s on 8 vCPUs (AMD EPYC).", "HSE06 single point (98 atoms): 12 s on one H200.", "ωB97M-V single point (98 atoms): 25 s on one H200."]}